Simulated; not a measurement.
{"material": "amorphous SiO₂/largely crystalline HfO₂ with an oxide layer of 50% Ac and 50% Sn", "family": "dipole layers between amorphous silica and largely crystalline hafnia", "design": {"dopant": "Ac", "codopant": "Sn", "share": 50}, "added_cations_1e14_per_cm2": {"Ac": 3.63, "Sn": 3.63}, "method": "Learned potentials made this structure. NEP89 quenched the two films, and PET-MAD relaxed them, and then, with every mass set to 25 u, melted the middle of the stack at 5000 K, held it at 3200 K for 4.5 ps, cooled it to 1400 K in 9 ps and then to 100 K, and relaxed it. r²SCAN at 500 eV (PAW, Γ point, dipole correction) then relaxed it for up to 12 steps, towards 0.12 eV/Å. Atoms tagged 0 stayed where the potentials put them, and those tagged 2 moved as one body. The undoped stacks' and crystalline oxides' values were calculated beforehand in the DFT code, with the same PAW files. A threshold shift is the vacuum step of a blank, which is the same stack with a layer of HfO₂, less this stack's.", "check_against_measurements": "This method missed its check: for six elements, differences between mean shifts were 0.32 V off, where 0.25 was allowed and predicting no change gives 0.44. That supports a large change's direction, and not its size. The other quantities are unchecked. No measured shift was compared for Ac. No measured shift was compared for Sn.", "limits": "There is no silicon channel, gate metal or fixed charge, and the layer was put at the interface by hand. The potentials have no explicit long-range electrostatics. PET-MAD's energies favour large dipoles more than r²SCAN's do, so it probably exaggerates differences between layers. The slab's free faces can set its gap. The melt's height is fixed by an assumed volume for each oxide, which the added thickness mostly repeats.", "note": "This is one small glass. Its step scatters from glass to glass by 0.6 to 1.2 V, depending on the layer, so only the mean of many is a prediction. A state's shares are as the DFT code divides it among the atoms, and another division would give other shares.", "zero_of_the_shifts": "The blank only adds HfO₂ to HfO₂, which should shift nothing, yet its vacuum step lies 0.26 ± 0.05 V from that of the stack with no layer, for an unknown cause. So the zero of these shifts is unsure by about that much, and those from the blank were mostly more negative than the measured ones.", "threshold_shift_of_all_cells_V": {"mean": -0.503, "standard_error": 0.077, "cells": 111, "mean_from_the_stack_with_no_layer": -0.244}, "r2SCAN": {"vacuum_step_hafnia_less_silica_eV": -2.278, "slab_gap_eV": 3.762, "highest_filled_state_shares": {"Si": 0.04, "O": 0.94, "Hf": 0.0, "Sn": 0.0, "Ac": 0.02}, "lowest_empty_state_shares": {"Si": 0.0, "O": 0.41, "Hf": 0.58, "Sn": 0.01, "Ac": 0.0}, "threshold_shift_V": 0.673, "largest_force_left_eV_per_angstrom": 0.19, "dopants": {"Ac": {"effective_coordination_number": 6.11, "oxygen_bond_angstrom": 2.549, "share_of_its_oxygens_on_Si": 0.65, "share_of_its_oxygens_on_Hf": 0.26}, "Sn": {"effective_coordination_number": 5.04, "oxygen_bond_angstrom": 2.025, "share_of_its_oxygens_on_Si": 0.53, "share_of_its_oxygens_on_Hf": 0.26}}, "Si_O_Si_bridges": 38, "oxygens_on_one_Si": 19, "O_O_bonds": 0}, "structure_from_the_learned_potentials": {"cell_angstrom": [10.5, 10.5, 30.0], "elements": "Si Si O O Si O O Si O Si Si Si O O O O Si Si O O O O Si O O O O O Si O Si O O O O O Si O Si O Si O O O O O O O O O Si O Si Si Si Si O Si O O O O O Si Si O O O O O O Si O Hf O Hf O O O O O O O O O Hf O Hf Hf O O O O O O Hf Hf O Hf Hf O O O O O O Hf Hf O Hf Hf Hf O O Hf O Hf O O Hf O Hf O O Hf Hf O Hf O O O O O O Hf O O O O Hf O Hf O O O Sn O O Ac O Sn O O O O O O O Sn Ac O O Ac O Ac Sn", "tags": "0110000100011010001011010101101001010110101110000001011100011110110101012221211111212112122112121111211222211121222122222222121122211122112211111111111111111111111111", "positions_angstrom": [[4.136, 7.156, 6.558], [6.856, 5.721, 12.911], [5.149, 2.146, 13.107], [8.192, 3.64, 8.877], [0.783, 10.255, 6.21], [3.46, 0.611, 9.243], [5.888, 6.121, 8.777], [3.913, 6.231, 13.609], [10.328, 5.417, 8.155], [1.398, 2.364, 6.704], [1.23, 7.497, 6.13], [4.579, 6.639, 16.451], [7.711, 6.582, 11.827], [1.045, 3.868, 6.28], [2.761, 2.677, 10.395], [9.166, 0.664, 9.076], [3.33, 0.616, 7.635], [4.938, 7.411, 9.174], [6.617, 4.237, 12.363], [4.761, 0.127, 7.096], [7.398, 0.79, 20.922], [5.015, 5.791, 19.122], [5.347, 4.935, 7.755], [1.827, 8.696, 11.173], [4.253, 4.158, 8.664], [5.427, 6.447, 13.128], [7.31, 9.97, 7.312], [1.559, 6.406, 10.047], [9.267, 7.038, 11.648], [4.71, 5.647, 6.439], [6.158, 2.746, 11.99], [0.608, 2.029, 8.085], [0.932, 1.259, 5.575], [1.184, 0.671, 10.857], [3.703, 7.352, 8.117], [3.753, 4.79, 11.221], [5.804, 9.42, 7.38], [5.424, 2.76, 10.544], [9.141, 2.149, 12.043], [8.168, 1.87, 6.93], [9.689, 2.259, 9.111], [9.794, 10.191, 6.807], [2.373, 2.115, 13.316], [3.677, 0.489, 11.768], [2.71, 6.738, 12.6], [0.265, 6.257, 5.686], [1.03, 7.616, 7.759], [5.348, 8.243, 6.312], [2.071, 10.156, 7.229], [5.714, 8.797, 8.884], [7.937, 3.423, 7.303], [9.934, 2.653, 10.655], [8.584, 0.428, 7.554], [2.718, 1.022, 10.588], [4.11, 3.654, 10.186], [2.585, 7.312, 11.022], [6.418, 3.913, 7.126], [10.377, 4.962, 6.593], [2.784, 7.264, 5.702], [4.145, 7.459, 10.575], [9.47, 8.542, 12.17], [7.561, 1.926, 11.836], [3.853, 0.206, 14.413], [0.256, 6.779, 8.924], [8.268, 9.813, 17.299], [7.66, 5.58, 14.331], [2.973, 2.084, 7.006], [9.598, 7.12, 9.999], [0.846, 8.879, 5.359], [10.144, 5.981, 12.582], [8.918, 4.305, 6.348], [3.763, 1.248, 13.206], [3.55, 0.604, 24.577], [10.17, 7.602, 23.113], [6.036, 2.352, 22.813], [8.773, 5.825, 20.4], [6.034, 5.852, 22.82], [4.484, 9.598, 19.01], [9.679, 5.487, 18.633], [7.422, 4.175, 20.382], [4.788, 7.599, 20.919], [9.188, 9.993, 18.693], [0.785, 9.35, 22.821], [9.191, 3.25, 15.712], [0.782, 5.853, 22.826], [8.178, 6.245, 17.138], [9.886, 2.422, 18.758], [2.257, 2.353, 24.205], [6.006, 0.48, 19.539], [8.799, 4.101, 24.582], [8.759, 2.358, 22.617], [3.823, 7.095, 15.031], [8.776, 8.371, 16.75], [3.512, 2.359, 22.621], [4.739, 2.279, 18.979], [10.17, 4.102, 23.11], [3.366, 2.467, 20.479], [5.919, 1.97, 16.254], [0.716, 4.033, 18.968], [8.629, 2.38, 20.431], [6.035, 9.351, 22.818], [0.847, 9.607, 14.135], [1.068, 10.316, 17.084], [3.511, 9.35, 22.624], [3.548, 4.102, 24.579], [8.757, 5.851, 22.625], [2.256, 5.851, 24.21], [3.245, 9.127, 20.554], [7.543, 6.801, 19.042], [8.633, 9.465, 20.602], [2.256, 9.35, 24.208], [0.554, 0.632, 18.852], [8.799, 0.605, 24.572], [8.797, 7.602, 24.583], [7.505, 9.35, 24.206], [9.563, 7.649, 20.925], [10.173, 0.602, 23.104], [6.357, 4.101, 24.631], [3.507, 5.851, 22.623], [7.507, 2.353, 24.202], [3.547, 7.601, 24.578], [4.923, 0.603, 23.107], [6.36, 0.604, 24.631], [1.107, 4.1, 24.637], [3.513, 5.903, 20.527], [7.505, 5.851, 24.208], [4.323, 5.042, 16.607], [5.955, 3.989, 19.036], [1.11, 0.603, 24.631], [1.107, 7.604, 24.641], [6.357, 7.602, 24.634], [1.585, 4.783, 17.415], [4.488, 0.672, 20.992], [1.763, 10.247, 20.072], [4.919, 4.102, 23.106], [8.759, 9.348, 22.623], [4.698, 3.996, 20.935], [2.287, 7.403, 20.258], [0.785, 2.354, 22.818], [4.92, 7.6, 23.107], [6.789, 9.067, 20.067], [5.674, 7.803, 18.814], [7.229, 4.416, 17.463], [9.964, 4.099, 20.899], [1.884, 2.189, 19.103], [0.492, 9.784, 12.139], [6.191, 6.954, 16.774], [2.555, 2.301, 16.169], [4.16, 0.597, 16.612], [7.261, 2.08, 18.772], [9.541, 4.856, 14.386], [6.672, 9.855, 17.684], [9.778, 6.218, 15.863], [9.797, 0.842, 12.723], [2.224, 4.334, 20.328], [9.609, 3.324, 13.04], [3.474, 4.722, 14.0], [9.923, 0.674, 20.888], [7.712, 2.46, 16.731], [0.794, 8.169, 15.907], [3.946, 7.665, 17.525], [8.684, 0.617, 16.407], [1.618, 4.197, 12.132], [0.986, 4.284, 14.601], [0.508, 1.526, 14.979], [2.658, 4.221, 15.821]]}, "structure_after_r2SCAN": {"cell_angstrom": [10.5, 10.5, 30.0], "elements": "Si Si O O Si O O Si O Si Si Si O O O O Si Si O O O O Si O O O O O Si O Si O O O O O Si O Si O Si O O O O O O O O O Si O Si Si Si Si O Si O O O O O Si Si O O O O O O Si O Hf O Hf O O O O O O O O O Hf O Hf Hf O O O O O O Hf Hf O Hf Hf O O O O O O Hf Hf O Hf Hf Hf O O Hf O Hf O O Hf O Hf O O Hf Hf O Hf O O O O O O Hf O O O O Hf O Hf O O O Sn O O Ac O Sn O O O O O O O Sn Ac O O Ac O Ac Sn", "tags": "0110000100011010001011010101101001010110101110000001011100011110110101012221211111212112122112121111211222211121222122222222121122211122112211111111111111111111111111", "positions_angstrom": [[4.136, 7.156, 6.558], [6.852, 6.038, 12.864], [5.128, 2.313, 13.144], [8.192, 3.64, 8.877], [0.783, 10.255, 6.21], [3.46, 0.611, 9.243], [5.888, 6.121, 8.777], [3.959, 6.516, 13.528], [10.328, 5.417, 8.155], [1.398, 2.364, 6.704], [1.23, 7.497, 6.13], [4.576, 7.365, 16.315], [7.668, 6.812, 11.69], [1.045, 3.868, 6.28], [2.792, 2.768, 10.346], [9.166, 0.664, 9.076], [3.33, 0.616, 7.635], [4.938, 7.411, 9.174], [6.525, 4.515, 12.476], [4.761, 0.127, 7.096], [7.298, 1.877, 20.717], [5.053, 6.92, 18.968], [5.347, 4.935, 7.755], [1.754, 8.83, 11.174], [4.253, 4.158, 8.664], [5.46, 6.845, 13.076], [7.31, 9.97, 7.312], [1.536, 6.493, 10.055], [9.204, 7.331, 11.498], [4.71, 5.647, 6.439], [6.157, 2.999, 12.084], [0.608, 2.029, 8.085], [0.932, 1.259, 5.575], [1.155, 0.79, 10.793], [3.703, 7.352, 8.117], [3.803, 4.912, 11.192], [5.804, 9.42, 7.38], [5.478, 2.912, 10.615], [9.178, 2.441, 12.1], [8.168, 1.87, 6.93], [9.692, 2.264, 9.126], [9.794, 10.191, 6.807], [2.365, 2.436, 13.191], [3.627, 0.638, 11.775], [2.709, 6.872, 12.536], [0.265, 6.257, 5.686], [1.03, 7.616, 7.759], [5.348, 8.243, 6.312], [2.071, 10.156, 7.229], [5.714, 8.797, 8.884], [7.937, 3.423, 7.303], [9.93, 2.788, 10.64], [8.584, 0.428, 7.554], [2.696, 1.126, 10.546], [4.14, 3.733, 10.203], [2.545, 7.479, 10.99], [6.418, 3.913, 7.126], [10.377, 4.962, 6.593], [2.784, 7.264, 5.702], [4.105, 7.571, 10.544], [9.373, 8.862, 11.947], [7.588, 2.235, 11.983], [3.668, 0.535, 14.444], [0.256, 6.779, 8.924], [8.275, 10.708, 17.046], [7.728, 6.022, 14.244], [2.973, 2.084, 7.006], [9.559, 7.257, 9.875], [0.846, 8.879, 5.359], [10.135, 6.322, 12.409], [8.918, 4.305, 6.348], [3.691, 1.484, 13.154], [3.407, 1.729, 24.307], [10.026, 8.727, 22.844], [5.893, 3.478, 22.544], [8.637, 6.91, 20.097], [5.89, 6.976, 22.551], [4.41, 10.657, 18.7], [9.659, 6.618, 18.369], [7.302, 5.273, 19.98], [4.641, 8.734, 20.718], [9.106, 11.034, 18.463], [0.641, 10.475, 22.551], [9.479, 4.064, 15.752], [0.639, 6.978, 22.557], [8.222, 7.236, 16.802], [9.762, 3.49, 18.546], [2.114, 3.478, 23.936], [5.921, 1.567, 19.348], [8.655, 5.226, 24.312], [8.616, 3.482, 22.348], [3.725, 7.463, 14.901], [8.828, 9.264, 16.567], [3.369, 3.484, 22.352], [4.627, 3.343, 18.708], [10.026, 5.227, 22.841], [3.247, 3.556, 20.192], [6.022, 3.118, 16.01], [0.62, 5.126, 18.697], [8.472, 3.516, 20.166], [5.891, 10.476, 22.548], [0.896, 9.92, 14.128], [1.02, 11.172, 17.113], [3.367, 10.475, 22.355], [3.404, 5.227, 24.31], [8.613, 6.976, 22.355], [2.112, 6.976, 23.94], [3.173, 10.237, 20.253], [7.513, 7.922, 18.732], [8.523, 10.538, 20.338], [2.112, 10.476, 23.939], [0.497, 1.714, 18.719], [8.655, 1.73, 24.302], [8.654, 8.727, 24.314], [7.362, 10.475, 23.936], [9.459, 8.743, 20.685], [10.03, 1.727, 22.835], [6.214, 5.226, 24.361], [3.364, 6.976, 22.354], [7.363, 3.478, 23.932], [3.404, 8.726, 24.309], [4.779, 1.728, 22.837], [6.216, 1.729, 24.362], [0.964, 5.225, 24.368], [3.454, 7.019, 20.242], [7.361, 6.976, 23.939], [4.412, 5.773, 16.767], [5.791, 5.066, 18.5], [0.966, 1.728, 24.362], [0.964, 8.729, 24.371], [6.213, 8.728, 24.364], [1.602, 5.892, 17.142], [4.44, 1.782, 20.742], [1.84, 11.633, 20.028], [4.776, 5.227, 22.836], [8.616, 10.473, 22.353], [4.529, 5.1, 20.673], [2.242, 8.548, 19.793], [0.642, 3.479, 22.548], [4.776, 8.725, 22.838], [6.67, 10.154, 19.834], [5.679, 8.891, 18.464], [7.311, 5.402, 17.199], [9.845, 5.208, 20.631], [1.748, 3.36, 18.824], [0.466, 9.997, 12.172], [6.155, 7.828, 16.486], [2.549, 3.021, 16.137], [4.401, 1.517, 16.352], [7.169, 3.07, 18.521], [9.687, 5.469, 14.266], [6.655, 10.676, 17.379], [9.817, 7.029, 15.59], [9.832, 1.124, 12.754], [2.108, 5.498, 20.027], [9.678, 3.644, 13.065], [3.742, 5.016, 14.069], [9.816, 1.741, 20.634], [7.829, 3.42, 16.546], [1.106, 8.757, 16.107], [3.896, 8.538, 17.217], [8.624, 1.505, 16.14], [1.586, 4.454, 11.97], [1.124, 4.938, 14.416], [0.55, 2.008, 14.886], [2.675, 4.91, 15.758]]}, "run_times": ["melt and quench of 2 cells with the learned potential PET-MAD, 64 runs (166 atoms): 2,729 to 7,114 s each on 4 vCPUs (AMD EPYC, Intel Xeon).", "r²SCAN relaxation, 127 runs (166 atoms): 375 to 3,554 s each on 16 vCPUs (AMD EPYC, Intel Xeon).", "HSE06 single point, 3 runs (166 atoms): 745 to 1,917 s each on 16 vCPUs (AMD EPYC, Intel Xeon)."]}